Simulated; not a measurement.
{"formula": "Bi2In4S9", "space_group": "P-3c1", "property": "refractive index and optical absorption", "method": {"name": "r²SCAN by independent particles, moved to HSE06's gap, without excitons, local fields, phonons or spin–orbit coupling", "program": "dft", "known_error": "In our tests on 54 crystals with direct gaps over 1.2 eV, it missed the refractive index measured below the gap by 3% on average, while Abbe numbers were about a quarter too high, and absorption near the edge was often only half the measured."}, "notes": ["If p, d or f levels of Bi form a band edge, spin–orbit coupling mixes them, which can brighten a weak or forbidden transition, though not one that parity forbids.", "The onsets share the error of HSE06's gap. In our tests on 56 compounds of Tl, Pb or Bi, HSE06 without spin–orbit coupling missed the measured gap by 0.5 eV on average, and was usually too wide.", "Coordinates of k are in the reciprocal axes of the conventional cell.", "The remaining notes are on the crystal's structure and ground state.", "Without spin–orbit coupling, the gap in r²SCAN of a compound of Pb, Bi or Po can be far wider than the real one, as it is in PbTe and Bi₂Te₃.", "With spin–orbit coupling a gap in r²SCAN is usually too narrow, so it needn't be nearer the real one than the gap without."], "caution": "Some of these results are doubtful; see the notes after them.", "values": {"refractive_index_at_long_wavelengths": 2.95, "electronic_permittivity": 8.7, "refractive_index_at_589_nm": 3.39, "birefringence_at_long_wavelengths": 0.048, "birefringence_at_589_nm": 0.006, "abbe_number": null, "onset_of_direct_absorption_at_1_per_μm_eV": 2.26, "onset_above_band_gap_eV": 0.31, "onset_of_direct_absorption_at_10_per_μm_eV": 2.66, "direct_absorption_at_589_nm_per_μm": 0, "efficiency_of_an_ideal_solar_cell_0.5_μm_thick_by_direct_absorption_percent": 14.7}, "structure": {"cell": {"a": 6.765, "c": 18.208}, "sites": [["Bi", "4c", 0, 0, 0.146], ["In", "4d", "1/3", "2/3", 0.0199], ["In", "4d", "1/3", "2/3", 0.3154], ["S", "6f", 0.32, 0, 0.25], ["S", "12g", 0.0343, 0.3829, 0.919]], "relaxed_in": "r²SCAN", "starting_structure": "a calculated one from the Alexandria database"}, "ground_state": {"method": "r²SCAN", "program": "dft", "energy_above_hull_meV_per_atom": 54, "magnetic_order": "none"}, "notes_on_the_results": {"notes": ["Every transition is moved up by 0.42 eV, which makes the least direct gap 2.21 eV, as in HSE06. The band gap in HSE06 is 1.95 eV, and without phonons nothing is absorbed between the two.", "The transition across r²SCAN's least direct gap, at a point near k = (0.06, 0.05, 0), is forbidden or nearly so: its Kane energy 2|p|²/m is under 0.01 eV. The first transition at that point whose mean Kane energy is 1 eV or more lies 0.23 eV higher.", "The polarisations' onsets lie close together: their spread, from where one reaches 1 per μm to where all do, is 0.05 eV.", "Up to 9 eV, the mean ε₂, smoothed by 0.1 eV, has peaks of 16 at 4.3 eV and 7.3 at 7.0 eV.", "The mean index rises by 0.4010 from 656 to 486 nm, for an Abbe number of 6.0, which doesn't count, since the crystal absorbs at or near those wavelengths.", "Sunlight (AM1.5G) offers 15.7 mA/cm² above the band gap of 1.95 eV, of which a film 500 nm thick on a mirror, with no reflection at its front, absorbs 9.7 by direct transitions. With only the radiative loss of a perfect absorber with that gap, a film's efficiency would be 14.7%.", "Spin–orbit coupling, which is left out, narrows the least direct gap by 0.31 eV, and may move the onsets by as much. The absorption at 589 nm could then be much stronger. A solar cell's efficiency could be far from this one.", "The remaining notes are on the crystal's structure and ground state.", "Another structure of this formula, a measured one (COD 2107395) in space group P2_1/m, lies 48 meV per atom below the crystal.", "The ground state's band edges weren't searched for again with spin–orbit coupling, so its gap with that may be too wide."]}, "run_times": {"this_property": ["HSE06 single point with band energies (30 atoms, 36 k-points, bands at 5 k-points): 77 s on 32 vCPUs (AMD EPYC).", "r²SCAN single point with independent-particle optics (30 atoms, 36 k-points, 268 bands, k·p interpolation between the k-points): 2.3 min on 4 vCPUs (AMD EPYC).", "r²SCAN single point with independent-particle optics (30 atoms, 36 k-points, 1 k-point for the optics, 51 empty bands): 40 s on 4 vCPUs (AMD EPYC).", "Together these used 53 vCPU-minutes."]}}